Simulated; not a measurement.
{"formula": "TmCu3Fe4O12", "space_group": "Im-3", "property": "effective masses", "method": {"name": "r²SCAN+U without spin–orbit coupling or phonons, as the bare bands' conductivity masses, averaged over each edge's carriers at 300 K", "program": "Our DFT code and BoltzTraP2 26.3.1"}, "notes": ["The distance to the next band is the least at one k-point, among the states within 0.1 eV of the edge.", "Real 4f levels, which are left out, can lie within the gap, and then take the place of a band edge.", "The moments are held in their order, which a real crystal may have lost at 300 K. Another order, even of nearly the same energy, can halve or double a heavy mass.", "These masses can depend strongly on the U, and with the same U two codes differed by a quarter in one of our tests. Real carriers in such a crystal may hop as small polarons, which are left out.", "The remaining notes are on the crystal's structure and ground state.", "The measured crystal that matches it was made under high pressure, and may be only metastable at normal pressure.", "Tm is calculated as trivalent, with its 4f electrons held in the core, so their moment and levels are left out. Its PAW file is pslibrary's, regenerated with an added f projector that was set by agreement with VASP.", "r²SCAN binds monovalent Cu in oxides too weakly against divalent Cu and the metal, by about 0.1 eV for each Cu atom in our test against measurement. So it makes Cu₂O unstable against CuO and Cu, though the real one is stable. Tm's empty 4f level may really lie below the conduction band, and narrow the gap.", "In our tests on oxides, the gap in r²SCAN with a U missed measured ones by 0.5 eV on average, and was about as often too wide as too narrow.", "r²SCAN+U can choose the wrong magnetic order, or give one to a crystal that really has none."], "caution": "Some of these results are doubtful; see the notes after them.", "structure": {"cell": {"a": 7.348}, "sites": [["Tm", "2a", 0, 0, 0], ["Cu", "6b", 0, 0.5, 0.5], ["Fe", "8c", 0.25, 0.25, 0.25], ["O", "24g", 0, 0.1641, 0.3071]], "relaxed_in": "r²SCAN+U (U = 2.5 eV on Fe)", "starting_structure": "a measured one from the Crystallography Open Database"}, "values": {"electron_mass_mₑ": 13, "electron_density_of_states_mass_mₑ": 28, "effective_density_of_conduction_states_at_300_K_per_cm3": 3.7e+21, "distance_to_the_next_conduction_band_of_its_spin_eV": 0.0, "hole_mass_mₑ": 2.3, "hole_density_of_states_mass_mₑ": 4.3, "effective_density_of_valence_states_at_300_K_per_cm3": 2.2e+20, "distance_to_the_next_valence_band_of_its_spin_eV": 0.0}, "ground_state": {"method": "r²SCAN+U", "program": "our DFT code", "energy_above_hull_meV_per_atom": 39, "magnetic_order_without_4f_moments": "antiferromagnetic"}, "notes_on_the_results": {"notes": ["Three bands of one spin meet at the conduction bottom.", "Two bands of one spin meet at the valence top.", "The gap of these bands, 0.94 eV, is well under HSE06's, 2.03, but HSE06 can overstate the gaps of such compounds, so either may be the nearer.", "The magnetic cell is twice as large as the crystal's primitive cell. That folds the bands, so the next band can be the same one, brought from another wavevector."], "on_the_method": {"known_error": "We have no test on magnets or on bands as narrow as its electrons', whose masses depend strongly on the functional and the U, and whose real carriers often hop as small polarons."}}, "run_times": {"this_property": ["Our DFT code, r²SCAN+U single point with band energies, 7 runs (40 atoms, 5×5×5 k-mesh, spin-polarised): from 25 s (bands at 15 k-points) to 1.8 min (bands at 160 k-points) on 16 vCPUs (AMD EPYC), summing to 9.0 min.", "BoltzTraP2, band interpolation and Boltzmann transport (40 atoms, 28 bands, 199 irreducible k-points): 5 s on 4 vCPUs (AMD EPYC).", "Together these used 2.4 vCPU-hours."]}}